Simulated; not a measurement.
{"formula": "Y2FeZnC", "space_group": "P4/mmm", "property": "optical response and colour of a metal", "method": {"name": "r²SCAN", "program": "dft", "known_error": "In our tests on 21 metals, its reflectance near 633 nm missed the measured one by 4 percentage points in the median, but by 19 to 28 in copper, TiN and AuAl₂, and in an earlier test by 38 in VN."}, "notes": ["The spectrum is that of independent particles, without local fields or spin–orbit coupling. The free electrons' damping isn't calculated, but taken as 0.1 eV. The transitions between bands are smeared by 0.1 eV, and their lifetimes, which would smooth peaks and dips, are left out.", "A reflectance is a flat surface's at normal incidence, and the colour is that of its mirror reflection in daylight. They and ε are means over polarisations. The film is free-standing and has that mean ε, and the sunlight is AM1.5G. The sphere is far smaller than the wavelength, and a value for a range is a mean over photon energy.", "These are the figures of the magnetic order that is given, and can change much with that order. The plasma energy and colour can be far off if the moments are false.", "The lowest plasmon is taken as the first energy at which ε₁ rises through zero with an ε₂ under 2, or under 5 if that zero is sharp. The strongest peak of energy loss can lie far higher. Over 8 eV ε₁ often grazes zero, so the plasmon can be many eV wide, and another zero could have counted. Its energy hasn't been tested against measurement.", "The remaining notes are on the crystal's structure and ground state.", "r²SCAN can give a metal moments that are too large, or that the real one lacks, and can choose the wrong order."], "structure": {"cell": {"a": 4.969, "c": 3.722}, "sites": [["Y", "2e", 0, 0.5, 0.5], ["Fe", "1a", 0, 0, 0], ["Zn", "1c", 0.5, 0.5, 0], ["C", "1b", 0, 0, 0.5]], "relaxed_in": "r²SCAN", "starting_structure": "a calculated one from the Alexandria database"}, "values": {"unscreened_plasma_energy_of_free_electrons_eV": 2.7, "least_unscreened_plasma_energy_over_polarisations_eV": 2.21, "polarisation_of_plasmon_and_onset": "across c", "lowest_plasmon_eV": 14.42, "interband_onset_eV": null, "reflectance_percent": {"450 nm": 53, "550 nm": 52, "633 nm": 47, "650 nm": 45}, "permittivity_at_633_nm": {"ε1": 7.9, "ε2": 19}, "interband_ε2": {"0.5 eV": 43, "0.75 eV": 28, "1 eV": 23, "1.25 eV": 14, "1.5 eV": 12, "2 eV": 19, "3 eV": 11, "5 eV": 5.1}, "colour_CIELAB": {"L*": 77, "a*": -2, "b*": -1, "C*": 3}, "sunlight_absorbed_by_an_opaque_piece_percent": 49, "daylight_through_a_10_nm_film_percent": 23, "width_of_hyperbolic_range_eV": 0.0, "absorption_of_a_small_sphere_in_water_um2_per_um3": {"400 to 700 nm": 15, "700 to 1350 nm": 8.0}, "mean_interband_ε2_from_800_to_2500_nm": 22}, "ground_state": {"method": "r²SCAN", "program": "dft", "energy_above_hull_meV_per_atom": 0, "magnetic_order": "antiferromagnetic"}, "notes_on_the_results": {"notes": ["The free electrons' plasma energy is 2.70 eV (2.9 across c and 2.2 along c). The plasmon is given for light polarised across c, where the crystal conducts best. That polarisation's ε₁ first rises through zero at 1.40 eV, but with an ε₂ of 8.7 that is too damped to count as a plasmon. The lowest zero that is sharp, or has little loss, is the plasmon at 14.42 eV.", "Up to 8 eV, the mean ε₂ of the transitions between bands has a local peak of 20 at 2.2 eV. For light polarised across c, the ε₂ of the transitions between bands is already over 1 at 0.3 eV, the lowest energy that is looked at, so no onset is given. A clear window, in which it stays under 1 just above the plasmon, is looked for only where the plasmon lies under 5 eV.", "At 633 nm, by axis, ε is 9.5 + 14i across c and 4.8 + 28i along c. Depending on the polarisation, it reflects 42% across c and 56% along c, a contrast of 14 points.", "Between 0.5 and 5 eV, a small sphere of it in water absorbs with its most prominent peak at 1.37 eV, where its cross-section for each volume is 12 μm² per μm³ and ε is −1.1 + 9.1i for the polarisation that absorbs most. By 5 eV that cross-section has risen further, to 87. The sphere's plasmon needs ε₁ near −3.5 and a small ε₂.", "From 0.67 eV to 1.40 eV, ε₁ is negative for one polarisation and positive for another, and that is the widest of several such stretches. But to count as hyperbolic it has to be larger in size than ε₂ in both, and no such range is 0.05 eV wide. Within that stretch it comes nearest at 1.31 eV, where ε is −3.1 + 10i across c and 5.9 + 18i along c."]}, "run_times": {"this_property": ["r²SCAN single point with independent-particle optics (10 atoms, 512 k-points, 140 bands, k·p interpolation between the k-points, spin-polarised): 63 s on 16 vCPUs (AMD EPYC)."]}}